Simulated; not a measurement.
{"material": "amorphous SiO₂/largely crystalline HfO₂ with an oxide layer of 75% Pa and 25% In", "family": "dipole layers between amorphous silica and largely crystalline hafnia", "design": {"dopant": "In", "codopant": "Pa", "share": 75}, "added_cations_1e14_per_cm2": {"In": 1.81, "Pa": 5.44}, "method": "Learned potentials made this structure. NEP89 quenched the two films, and PET-MAD relaxed them, and then, with every mass set to 25 u, melted the middle of the stack at 5000 K, held it at 3200 K for 4.5 ps, cooled it to 1400 K in 9 ps and then to 100 K, and relaxed it. r²SCAN at 500 eV (PAW, Γ point, dipole correction) then relaxed it for up to 12 steps, towards 0.12 eV/Å. Atoms tagged 0 stayed where the potentials put them, and those tagged 2 moved as one body. The undoped stacks' and crystalline oxides' values were calculated beforehand in the DFT code, with the same PAW files. A threshold shift is the vacuum step of a blank, which is the same stack with a layer of HfO₂, less this stack's.", "check_against_measurements": "This method missed its check: for six elements, differences between mean shifts were 0.32 V off, where 0.25 was allowed and predicting no change gives 0.44. That supports a large change's direction, and not its size. The other quantities are unchecked. No measured shift was compared for In. No measured shift was compared for Pa.", "limits": "There is no silicon channel, gate metal or fixed charge, and the layer was put at the interface by hand. The potentials have no explicit long-range electrostatics. PET-MAD's energies favour large dipoles more than r²SCAN's do, so it probably exaggerates differences between layers. The slab's free faces can set its gap. The melt's height is fixed by an assumed volume for each oxide, which the added thickness mostly repeats.", "note": "This is one small glass. Its step scatters from glass to glass by 0.6 to 1.2 V, depending on the layer, so only the mean of many is a prediction. A state's shares are as the DFT code divides it among the atoms, and another division would give other shares.", "zero_of_the_shifts": "The blank only adds HfO₂ to HfO₂, which should shift nothing, yet its vacuum step lies 0.26 ± 0.05 V from that of the stack with no layer, for an unknown cause. So the zero of these shifts is unsure by about that much, and those from the blank were mostly more negative than the measured ones. This layer's mean shift is negative from the blank and positive from the stack with no layer, so the calculation doesn't show which way it moves a threshold.", "threshold_shift_of_all_cells_V": {"mean": -0.176, "standard_error": 0.06, "cells": 127, "mean_from_the_stack_with_no_layer": 0.085}, "r2SCAN": {"vacuum_step_hafnia_less_silica_eV": -1.114, "slab_gap_eV": 3.022, "highest_filled_state_shares": {"Si": 0.0, "O": 0.94, "Hf": 0.04, "Pa": 0.01, "In": 0.0}, "lowest_empty_state_shares": {"Si": 0.0, "O": 0.1, "Hf": 0.0, "Pa": 0.9, "In": 0.0}, "threshold_shift_V": -0.664, "largest_force_left_eV_per_angstrom": 0.089, "dopants": {"In": {"effective_coordination_number": 4.72, "oxygen_bond_angstrom": 2.1, "share_of_its_oxygens_on_Si": 0.4, "share_of_its_oxygens_on_Hf": 0.5}, "Pa": {"effective_coordination_number": 5.39, "oxygen_bond_angstrom": 2.176, "share_of_its_oxygens_on_Si": 0.4, "share_of_its_oxygens_on_Hf": 0.48}}, "Si_O_Si_bridges": 40, "oxygens_on_one_Si": 16, "O_O_bonds": 0}, "structure_from_the_learned_potentials": {"cell_angstrom": [10.5, 10.5, 29.0], "elements": "Si O O Si O O O O O O O O O O Si O O O O Si O Si O Si O O O Si O O Si O Si Si O O O O O Si O O Si Si Si Si Si O O O O O O Si Si O O O Si Si Si Si O O O O O O Si Si O O O O O Hf O O Hf Hf O O O Hf Hf O Hf O Hf O O Hf O O O O O O O O O O Hf Hf O Hf O Hf Hf Hf O O Hf O O O O O O O O Hf O O O O O O Hf O O Hf O Hf Hf O Hf O Hf Hf Hf O O O O O O O O O O O O Pa O O O Pa Pa O O Pa O O Pa O O Pa In In", "tags": "01100000110010110111111101010010011001101110101111100110110000110000011012222112121222122211122222122121112111112111221112112121122211112221212211111111111111111111111111", "positions_angstrom": [[5.218, 5.362, 7.808], [1.712, 2.399, 14.726], [7.953, 3.797, 9.055], [4.324, 3.213, 5.919], [1.137, 1.319, 5.735], [6.629, 0.207, 5.938], [0.399, 10.289, 7.889], [4.559, 6.758, 7.249], [1.714, 4.868, 9.686], [6.835, 2.854, 13.281], [2.836, 3.386, 5.277], [2.194, 7.564, 6.465], [1.047, 8.15, 9.507], [7.838, 1.337, 8.055], [1.459, 3.352, 9.113], [9.74, 5.754, 9.828], [4.456, 1.588, 6.048], [9.147, 9.441, 9.652], [4.203, 0.714, 10.686], [0.997, 1.449, 13.645], [5.456, 5.28, 9.402], [2.489, 8.813, 9.852], [1.926, 10.284, 10.247], [5.967, 5.372, 10.966], [0.028, 6.51, 5.317], [8.244, 9.686, 12.17], [10.154, 7.907, 7.47], [0.574, 5.45, 10.749], [5.563, 3.87, 5.043], [4.366, 4.037, 7.342], [2.62, 1.056, 10.928], [4.326, 9.26, 6.097], [7.028, 4.199, 5.745], [9.364, 4.561, 8.804], [1.032, 6.605, 11.722], [3.38, 8.829, 8.461], [7.637, 2.713, 5.953], [3.319, 8.204, 11.095], [7.462, 4.776, 11.386], [1.472, 2.885, 6.014], [1.247, 4.922, 14.26], [6.594, 10.116, 10.222], [5.433, 0.627, 9.64], [0.607, 7.782, 6.147], [1.541, 3.853, 15.428], [0.201, 0.11, 6.268], [8.174, 10.278, 10.672], [2.015, 7.127, 15.653], [2.086, 1.208, 12.444], [5.953, 6.927, 11.286], [0.316, 3.816, 16.474], [1.792, 2.91, 7.605], [9.182, 0.542, 5.956], [3.612, 8.2, 12.725], [7.606, 2.258, 9.334], [9.522, 5.233, 7.366], [6.036, 2.146, 9.674], [2.223, 2.373, 10.108], [10.381, 8.952, 8.702], [7.81, 1.194, 6.453], [5.103, 0.162, 6.489], [3.623, 8.076, 7.036], [10.329, 3.267, 9.062], [8.414, 1.46, 10.571], [5.194, 0.178, 8.097], [0.514, 9.245, 5.433], [6.644, 5.122, 7.04], [0.252, 3.848, 5.541], [9.777, 5.136, 5.779], [5.502, 3.868, 13.381], [0.052, 4.212, 11.687], [8.309, 4.967, 5.057], [7.09, 4.525, 20.262], [5.388, 8.468, 22.132], [5.389, 5.75, 21.948], [1.891, 7.004, 23.529], [1.89, 5.75, 21.948], [7.007, 1.832, 19.837], [8.636, 5.791, 19.73], [5.386, 1.748, 23.521], [8.903, 10.132, 18.317], [3.636, 0.456, 23.886], [7.242, 9.844, 20.298], [7.137, 9.586, 22.418], [0.138, 4.341, 22.435], [1.885, 3.224, 22.139], [3.583, 8.443, 18.711], [7.135, 2.896, 23.955], [8.885, 1.749, 23.524], [8.888, 3.227, 22.142], [0.256, 1.936, 20.061], [1.324, 6.778, 13.683], [6.938, 3.222, 16.183], [7.137, 8.15, 23.952], [1.881, 0.5, 21.934], [8.892, 5.755, 21.954], [8.885, 0.502, 21.935], [1.89, 8.471, 22.131], [6.812, 7.009, 19.515], [0.136, 2.895, 23.957], [5.386, 0.498, 21.934], [3.614, 9.852, 20.289], [3.638, 4.338, 22.428], [1.973, 0.79, 19.764], [10.495, 4.87, 20.056], [5.225, 5.743, 19.79], [3.64, 8.152, 23.95], [2.105, 5.863, 19.881], [7.042, 3.241, 18.27], [0.327, 3.313, 18.412], [8.206, 8.053, 16.728], [3.652, 4.556, 20.389], [5.389, 7.002, 23.53], [3.918, 6.43, 18.076], [1.562, 7.494, 18.87], [2.105, 9.878, 18.193], [7.135, 0.454, 23.89], [3.641, 5.707, 23.903], [5.472, 9.423, 18.468], [10.032, 1.96, 13.173], [10.138, 7.737, 14.232], [3.639, 9.587, 22.414], [3.765, 7.167, 20.32], [5.318, 4.318, 18.309], [7.139, 5.707, 23.908], [5.984, 6.541, 16.528], [8.889, 8.473, 22.14], [0.234, 9.906, 20.229], [8.909, 0.946, 19.841], [5.388, 3.223, 22.136], [0.146, 5.708, 23.911], [1.885, 1.748, 23.522], [3.9, 0.46, 15.444], [5.39, 0.586, 19.737], [7.402, 8.669, 18.562], [7.354, 0.105, 15.347], [0.14, 9.589, 22.416], [0.133, 0.454, 23.891], [8.891, 7.006, 23.536], [0.144, 8.864, 18.489], [7.138, 4.341, 22.433], [0.259, 9.128, 16.488], [3.636, 2.896, 23.952], [0.143, 8.152, 23.95], [1.975, 4.507, 18.498], [2.288, 8.813, 13.503], [7.508, 7.604, 14.271], [8.758, 4.837, 14.228], [9.246, 7.612, 19.205], [5.456, 1.697, 17.728], [5.026, 4.397, 11.914], [4.91, 9.032, 13.148], [1.797, 1.955, 18.02], [8.757, 3.486, 12.479], [3.026, 4.233, 16.116], [0.622, 0.098, 14.477], [3.858, 8.526, 16.56], [2.246, 9.632, 15.66], [7.593, 5.718, 15.619], [5.806, 5.148, 14.353], [3.752, 1.818, 19.791], [5.723, 1.552, 15.492], [4.559, 2.86, 14.225], [8.945, 2.452, 18.382], [8.91, 9.147, 15.014], [8.248, 5.028, 17.887], [3.502, 6.71, 13.437], [3.927, 6.328, 15.892], [6.694, 8.306, 12.503], [3.581, 3.173, 18.126]]}, "structure_after_r2SCAN": {"cell_angstrom": [10.5, 10.5, 29.0], "elements": "Si O O Si O O O O O O O O O O Si O O O O Si O Si O Si O O O Si O O Si O Si Si O O O O O Si O O Si Si Si Si Si O O O O O O Si Si O O O Si Si Si Si O O O O O O Si Si O O O O O Hf O O Hf Hf O O O Hf Hf O Hf O Hf O O Hf O O O O O O O O O O Hf Hf O Hf O Hf Hf Hf O O Hf O O O O O O O O Hf O O O O O O Hf O O Hf O Hf Hf O Hf O Hf Hf Hf O O O O O O O O O O O O Pa O O O Pa Pa O O Pa O O Pa O O Pa In In", "tags": "01100000110010110111111101010010011001101110101111100110110000110000011012222112121222122211122222122121112111112111221112112121122211112221212211111111111111111111111111", "positions_angstrom": [[5.218, 5.362, 7.808], [1.767, 2.502, 14.569], [7.979, 3.81, 9.05], [4.324, 3.213, 5.919], [1.137, 1.319, 5.735], [6.629, 0.207, 5.938], [0.399, 10.289, 7.889], [4.559, 6.758, 7.249], [1.748, 4.925, 9.617], [6.922, 2.991, 13.223], [2.836, 3.386, 5.277], [2.194, 7.564, 6.465], [1.049, 8.179, 9.516], [7.838, 1.337, 8.055], [1.49, 3.394, 9.098], [9.769, 5.789, 9.816], [4.456, 1.588, 6.048], [9.144, 9.445, 9.64], [4.228, 0.722, 10.668], [1.016, 1.529, 13.54], [5.456, 5.278, 9.395], [2.486, 8.862, 9.826], [1.936, 10.347, 10.174], [5.989, 5.43, 10.936], [0.028, 6.51, 5.317], [8.313, 9.753, 12.159], [10.154, 7.907, 7.47], [0.634, 5.508, 10.696], [5.563, 3.87, 5.043], [4.366, 4.037, 7.342], [2.654, 1.097, 10.867], [4.326, 9.26, 6.097], [7.028, 4.199, 5.745], [9.385, 4.579, 8.809], [1.123, 6.677, 11.632], [3.38, 8.829, 8.461], [7.637, 2.713, 5.953], [3.351, 8.282, 11.054], [7.493, 4.86, 11.326], [1.472, 2.885, 6.014], [1.387, 5.054, 14.154], [6.627, 10.141, 10.231], [5.458, 0.64, 9.629], [0.607, 7.782, 6.147], [1.608, 3.939, 15.298], [0.201, 0.11, 6.268], [8.214, 10.329, 10.652], [2.08, 7.282, 15.528], [2.108, 1.239, 12.37], [5.968, 6.998, 11.204], [0.348, 3.867, 16.291], [1.792, 2.91, 7.605], [9.182, 0.542, 5.956], [3.702, 8.341, 12.652], [7.624, 2.275, 9.321], [9.522, 5.233, 7.366], [6.058, 2.161, 9.672], [2.294, 2.445, 10.087], [10.381, 8.952, 8.702], [7.81, 1.194, 6.453], [5.103, 0.162, 6.489], [3.623, 8.076, 7.036], [10.359, 3.297, 9.096], [8.454, 1.496, 10.545], [5.194, 0.178, 8.097], [0.514, 9.245, 5.433], [6.644, 5.122, 7.04], [0.252, 3.848, 5.541], [9.777, 5.136, 5.779], [5.563, 3.953, 13.371], [0.132, 4.295, 11.677], [8.309, 4.967, 5.057], [7.119, 4.562, 20.058], [5.42, 8.511, 21.922], [5.421, 5.792, 21.738], [1.923, 7.047, 23.319], [1.922, 5.793, 21.738], [7.071, 1.879, 19.719], [8.674, 5.846, 19.572], [5.418, 1.791, 23.311], [8.914, 10.145, 18.084], [3.668, 0.498, 23.676], [7.295, 9.866, 20.072], [7.169, 9.629, 22.208], [0.17, 4.384, 22.225], [1.917, 3.266, 21.929], [3.613, 8.495, 18.543], [7.166, 2.938, 23.745], [8.916, 1.791, 23.314], [8.919, 3.27, 21.932], [0.271, 1.989, 19.866], [1.398, 6.905, 13.578], [6.964, 3.222, 16.043], [7.168, 8.193, 23.742], [1.913, 0.543, 21.724], [8.923, 5.797, 21.744], [8.916, 0.544, 21.725], [1.921, 8.513, 21.921], [6.862, 7.039, 19.341], [0.167, 2.938, 23.747], [5.418, 0.54, 21.724], [3.635, 9.903, 20.078], [3.669, 4.381, 22.218], [2.003, 0.854, 19.56], [10.512, 4.899, 19.895], [5.268, 5.789, 19.59], [3.671, 8.195, 23.74], [2.123, 5.943, 19.692], [7.103, 3.261, 18.142], [0.298, 3.384, 18.243], [8.362, 8.005, 16.55], [3.672, 4.59, 20.146], [5.42, 7.045, 23.32], [3.925, 6.446, 17.916], [1.61, 7.589, 18.712], [2.149, 9.953, 17.953], [7.166, 0.497, 23.68], [3.673, 5.75, 23.693], [5.514, 9.425, 18.295], [10.054, 2.038, 13.06], [10.208, 7.866, 14.023], [3.67, 9.63, 22.204], [3.818, 7.214, 20.135], [5.371, 4.35, 18.095], [7.17, 5.75, 23.698], [6.044, 6.704, 16.462], [8.92, 8.516, 21.93], [0.265, 9.962, 20.003], [8.946, 0.955, 19.634], [5.42, 3.265, 21.926], [0.178, 5.75, 23.701], [1.916, 1.791, 23.312], [3.95, 0.553, 15.445], [5.457, 0.618, 19.536], [7.426, 8.674, 18.345], [7.473, 0.13, 15.163], [0.171, 9.631, 22.206], [0.165, 0.496, 23.681], [8.922, 7.048, 23.326], [0.148, 8.898, 18.294], [7.169, 4.384, 22.223], [0.305, 9.185, 16.311], [3.667, 2.939, 23.742], [0.174, 8.194, 23.74], [1.917, 4.628, 18.298], [2.377, 8.95, 13.428], [7.583, 7.681, 14.155], [8.815, 4.987, 14.141], [9.286, 7.657, 19.052], [5.647, 1.648, 17.599], [5.054, 4.499, 11.927], [5.0, 9.192, 13.011], [1.824, 2.071, 17.875], [8.816, 3.633, 12.452], [3.079, 4.322, 16.002], [0.652, 0.188, 14.385], [3.932, 8.549, 16.414], [2.304, 9.705, 15.577], [7.656, 5.901, 15.552], [5.817, 5.236, 14.369], [3.815, 1.849, 19.564], [5.805, 1.583, 15.414], [4.646, 2.883, 14.155], [8.974, 2.419, 18.146], [9.03, 9.274, 14.851], [8.352, 5.036, 17.736], [3.627, 6.861, 13.394], [3.992, 6.395, 15.764], [6.749, 8.362, 12.406], [3.561, 3.338, 18.053]]}, "run_times": ["melt and quench of 2 cells with the learned potential PET-MAD, 64 runs (170 atoms): 4,447 to 6,312 s each on 4 vCPUs (AMD EPYC).", "r²SCAN relaxation, 128 runs (170 atoms): 335 to 3,341 s each on 16 vCPUs (AMD EPYC, Intel Xeon).", "HSE06 single point, 4 runs (170 atoms): 583 to 734 s each on 16 vCPUs (AMD EPYC)."]}